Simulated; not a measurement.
{"formula": "TmPaN2Se", "space_group": "I4mm", "property": "band gap", "method": {"name": "HSE06, without phonons or spin–orbit coupling, but for the values that name the coupling", "program": "our DFT code", "known_error": "In our three tests on gaps that end in an empty f level, HSE06 without spin–orbit coupling lay 0 to 1.1 eV above the measured optical gap."}, "notes": ["Real 4f levels can lie within the gap, and absorb light below it.", "Coordinates of k are in the reciprocal axes of the conventional cell.", "The remaining notes are on the crystal's structure and ground state.", "Few compounds of Pa have been made, so a missing competing phase is likelier than usual.", "Tm is calculated as trivalent, with its 4f electrons held in the core, so their moment and levels are left out. Its PAW file is pslibrary's, regenerated with an added f projector that was set by agreement with VASP.", "Tm's empty 4f level may really lie below the conduction band, and narrow the gap.", "The ground state's values with spin–orbit coupling are our DFT code's without it, plus the changes that VASP finds in r²SCAN, since our DFT code can't add it with our PAW files that hold 4f electrons in the core."], "caution": "The crystal's structure or ground state is in some doubt; see the notes after the results.", "values": {"band_gap_eV": 2.55, "gap_type": "indirect", "valence_top_at": "Γ", "conduction_bottom_at": "zone-boundary point k = (0, 0, 1)", "least_direct_gap_eV": 2.68, "least_direct_gap_at": "Γ", "band_gap_with_spin_orbit_eV": 2.29, "least_direct_gap_with_spin_orbit_eV": 2.36}, "structure": {"cell": {"a": 3.866, "c": 12.031}, "sites": [["Tm", "2a", 0, 0, 0], ["Pa", "2a", 0, 0, 0.3222], ["N", "4b", 0, 0.5, 0.4045], ["Se", "2a", 0, 0, 0.6588]], "relaxed_in": "r²SCAN", "starting_structure": "a calculated one from the Alexandria database"}, "ground_state": {"method": "r²SCAN", "program": "our DFT code", "energy_above_hull_meV_per_atom": 1, "band_gap_eV": 1.9, "band_gap_with_spin_orbit_eV": 1.64, "magnetic_order_without_4f_moments": "none"}, "notes_on_the_results": {"notes": ["The gap with spin–orbit coupling is HSE06's, less the 0.26 eV that the coupling takes from the gap in VASP's r²SCAN on this structure. That is only an estimate, and may be too wide, since VASP's band edges weren't searched for. The least direct gap with it is estimated in the same way. The coupling can't be added in our DFT code, since our PAW files with 4f electrons in the core are only scalar-relativistic.", "The remaining notes are on the crystal's structure and ground state.", "The ground state's band edges weren't searched for again with spin–orbit coupling, so its gap with that may be too wide."]}, "run_times": {"this_property": ["Our DFT code, HSE06 single point with band energies (5 atoms, 147 k-points, bands at 5 k-points): 51 s on 16 vCPUs (Intel Xeon)."]}}